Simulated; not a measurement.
{"step": "Ni(PF3)4* → Ni(PF3)3* + PF3*", "covered_by": "H*, 4 in the cell, or 2.6 a nm²", "face": "NiSi(111)", "about": "Part of a network of reactions for the thermal atomic layer deposition of NiSi on itself. The slab was cut from the crystal at rev-vdW-DF2's lattice (a = 5.156, b = 3.364, c = 5.600 Å), and is 8.2 Å thick, with its lowest 57% of atoms held and Ni and Si outermost. In rev-vdW-DF2 it had the lowest surface energy, by only 1 to 3%, of 39 endings of 9 low-index faces that aren't polar, each in its smallest cell, at chemical potentials midway between those of the film's equilibria with its two neighbouring solids. In rev-vdW-DF2's tests of this slab with Cl, CO and an adatom, a finer k-mesh than the energies' moved an energy of adsorption by up to 0.01 eV (0.8%), a wider cell (where the site was the same) by 0.009 eV (0.7%), and more held layers by 0.03 eV (2.3%), where the percentages are of those energies' mean size.", "method": "Plane-wave PAW DFT in our DFT code. rev-vdW-DF2 made the structures and vibrations, from starts that learned potentials proposed, and r²SCAN+rVV10, optB88-vdW and RPBE are single points on those structures. optB88-vdW is close kin to rev-vdW-DF2, so their agreement shows little. RPBE has no dispersion, so it binds large fragments too weakly, to the slab and to each other. A star marks what is adsorbed. Energies are electronic, with no zero-point energy unless they say so. PET-MAD ran with D3 dispersion. The slab is Ni56Si64, with its lowest 68 atoms held, in a cell of 1.54 nm² by 30 Å, with a dipole correction. Its k-mesh is 2×2 shifted for structures and 3×3 shifted for energies, which are extrapolated from a Gaussian smearing of 0.2 eV. Each energy had a search for lower electronic states. rev-vdW-DF2's also tested for a magnet, and the other methods have spin only where it found one. In a bond or a structure the slab's atoms are marked (s) and the layer's (l), and z is from the slab's highest atom under the layer alone. Atoms count as bonded within 1.22 times the sum of their covalent radii plus 0.1 Å, and hollows of different stacking aren't told apart. Wavenumbers are with the slab held still, so by the reduced mass the stretch of a bond to one of its atoms is too low, by up to about half where that atom is much the lighter. The layer is held still too, so the stretch of a heavy atom's bond to one of its light atoms can be several times too low. The layer's copies are spectators, and whatever the equation names is added to them. Every structure has that same count, which stay whole on the slab but are arranged anew, and its energy is taken against the layer alone, as its own search arranged it, which needn't be the lowest way. What is added can squeeze the spectators into the rest of a small cell, which can cost more than on a wide face at this coverage. Only a metal atom that is added, bare or in a complex, may bond to spectators, and not if one of its ligands is their like. Any other bond to one counts as another species, and so as another step. Whether such a layer would form, or last at a process's temperature, isn't tested here. Each reactant and product is at its lowest found, in a cell of its own with the whole layer. But Ni(PF3)4* was sought by landing the free molecule, so a lower form may lie behind a barrier. A path may pass through such a form, and the values still count from the given one.", "the_layer_alone_in_rev-vdW-DF2": {"copies_by_their_bonds": {"H to 1 Si": 4}}, "search": "The learned potential PET-MAD began 18 scans and 40 guesses with the bonds half made, tried tops in 112 further arrangements of the spectators, and refined the lowest. A further search put DFT's top on the clean face among the spectators. DFT tried only the lowest few paths, and a lower one may exist. Moves between sites, of the spectators too, are taken to be faster than the step.", "known_errors": ["Against 15 barriers of small molecules on Ru, Rh, Ir and NiAl, derived from measurements (three are those of functionals that match molecular beams, one of them RPBE), the mean absolute error was 0.41 eV (46% of the mean size) in rev-vdW-DF2, 0.50 (55%) in r²SCAN+rVV10, 0.35 (39%) in optB88-vdW and 0.16 (18%) in RPBE. On average rev-vdW-DF2 put the 7 from the gas 0.56 eV (77%) too low, the 5 splittings on the surface 0.29 eV (31%) too low and the 3 recombinations 0.28 eV (22%) too high. In rev-vdW-DF2, 29 differences between them of over 0.2 eV (0.87 on average) were 58% off, and 86% had the right sign. So rev-vdW-DF2 missed our pass mark (0.2 eV and 25%, with differences under 50% off and 85% right in sign). RPBE met it. Trends between faces are barely tested. No measured case had a halogen, a precursor or a large ligand, or was on Mo or a silicide.", "In all 26 whole reactions that were checked against tabulated enthalpies (of metal halides, carbonyls and RuO₄), all four methods put the way from the gaseous precursor to the film too far uphill, by a mean 1.6 to 1.9 eV a molecule (47% to 57% of the mean size). Their spread doesn't show this error, and how it's shared among the steps is unknown.", "That check is of clean faces. Among spectators only two values were checked, water's binding among O on Ru and CO's barrier to burning among O on Rh (with 0.44 of a layer, against the measured 0.5), and the mean absolute error was 0.18 eV (20% of the mean size) in rev-vdW-DF2, 0.33 (37%) in r²SCAN+rVV10, 0.18 (21%) in optB88-vdW and 0.27 (30%) in RPBE. These are too few for a pass.", "A lower arrangement may exist. A fragment that is no step's reactant has seldom had such a start.", "Of 161 random states and tops on covered faces, a search twice as long from another seed found one lower by over 0.1 eV for 29 (18%), by 1.12 eV at most, and only a higher one for 25. It found one for 1 of the 2 that had none.", "In 14 random cases with no spin in the narrower cells, VASP's r²SCAN+rVV10 gave the saddles' heights over their two ends within 0.008 eV of this program's on average (1.0% of their mean size), and 0.04 eV at worst."], "outcome": "The top is a saddle that was converged on DFT's forces, with a negative curvature along its mode. DFT relaxations from its two sides gave the structures before and after it. Those could stop at 0.05 eV/Å, so either may be a shelf and no true minimum.", "top_above_the_reactants_eV": {"covered": {"rev-vdW-DF2": 1.22, "r²SCAN+rVV10": 1.47, "optB88-vdW": 1.13, "RPBE": 1.38, "range": "0.34 eV, 26% of their mean size (0.34 eV without RPBE)"}, "clean": {"rev-vdW-DF2": 0.93, "r²SCAN+rVV10": 0.93, "optB88-vdW": 0.91, "RPBE": 1.56}}, "top_above_the_free_molecule_eV": {"covered": {"rev-vdW-DF2": 0.7, "r²SCAN+rVV10": 0.86, "optB88-vdW": 0.4, "RPBE": 1.63, "range": "1.23 eV, 137% of their mean size (0.46 eV without RPBE)", "signs": "agree"}, "clean": {"rev-vdW-DF2": 0.4, "r²SCAN+rVV10": 0.3, "optB88-vdW": 0.18, "RPBE": 1.81}}, "rise_of_the_top_from_the_clean_face_eV": {"rev-vdW-DF2": 0.3, "r²SCAN+rVV10": 0.57, "optB88-vdW": 0.23, "RPBE": -0.18, "range": "0.75 eV, 234% of their mean size (0.34 eV without RPBE)", "signs": "differ, but only by RPBE's"}, "rates": {"about": "By transition-state theory, at kT/h over the highest in free energy of the top and the two sides, with no tunnelling, diffusion or count of equivalent paths. Where two fragments meet, a constant is per site, and is to be multiplied by both coverages. The adsorbate's atoms vibrate harmonically on a rigid slab, with imaginary modes and those under 50 cm⁻¹ raised to that, which understates the entropy of what is loosely bound. They leave out the layer's own vibrations and the entropy of its arrangements. The products apart have no energy here, so no rise to them is counted.", "°C": [200, 300, 400], "forward": {"rev-vdW-DF2_zero_point_change_to_the_top_eV": -0.06, "rev-vdW-DF2_prefactor_over_the_top_at_300_°C_per_s": "4.2e+13", "log10_rate_constant_per_s": {"rev-vdW-DF2": [1.2, 3.4, 5.0], "r²SCAN+rVV10": [-1.5, 1.2, 3.1], "optB88-vdW": [2.1, 4.1, 5.6], "RPBE": [-0.6, 1.9, 3.7], "range": [3.6, 2.9, 2.5], "range_without_RPBE": [3.6, 2.9, 2.5]}}, "from_the_gas": {"about": "Of an ideal gas that is trapped at every collision, and then either leaves or takes this step, on 15 sites a nm². It assumes a free way to where the path begins, which may be a ready hole in the layer, so the real chance may be orders of magnitude lower.", "collisions_per_site_and_s_at_10_Pa": [4000.0, 3600.0, 3300.0], "log10_chance_per_collision_if_the_way_in_is_free": {"rev-vdW-DF2": [-11.0, -9.5, -8.4], "r²SCAN+rVV10": [-12.7, -10.9, -9.7], "optB88-vdW": [-7.9, -6.9, -6.3], "RPBE": [-20.9, -17.7, -15.4], "range": [13.0, 10.8, 9.1], "range_without_RPBE": [4.8, 4.0, 3.4]}}}, "in_rev-vdW-DF2": {"apart": {"Ni(PF3)4*": "it lies clear of the slab"}, "along_the_path": {"before": {"eV_against_the_top_on_the_structures_mesh": -1.22, "parting_Ni1–P11_Å": 2.1, "bonded": "it lies clear of the slab"}, "top": {"eV_against_the_top_on_the_structures_mesh": 0.0, "parting_Ni1–P11_Å": 3.26, "bonded": "no bond to the slab"}, "after": {"eV_against_the_top_on_the_structures_mesh": -1.01, "parting_Ni1–P11_Å": 6.33, "bonded": "Ni to 1 Si; Ni to a spectator's H"}}, "at_the_top": {"bonds_to_the_slab_Å": "none, and the nearest contact is 3.30 Å", "own_bonds_Å": {"Ni1–P3": 2.1, "F2–P3": 1.58, "P3–F4": 1.58, "P3–F5": 1.58, "Ni1–P7": 2.09, "F6–P7": 1.59, "P7–F8": 1.58, "P7–F9": 1.58, "F10–P11": 1.6, "P11–F12": 1.59, "P11–F13": 1.6, "Ni1–P15": 2.08, "F14–P15": 1.59, "P15–F16": 1.58, "P15–F17": 1.59}, "bader_charge_e": -0.15, "bader_charges_e": {"Ni1": 0.08, "F2": -0.79, "P3": 2.35, "F4": -0.79, "F5": -0.79, "F6": -0.81, "P7": 2.34, "F8": -0.79, "F9": -0.81, "F10": -0.81, "P11": 2.32, "F12": -0.79, "F13": -0.79, "F14": -0.81, "P15": 2.33, "F16": -0.79, "F17": -0.81}, "work_function_eV": {"the_layer_alone": 4.91, "with_it": 5.25}, "wavenumbers_cm-1": "44i 11 12 14 18 24 33 35 38 40 45 46 48 51 59 66 82 99 141 150 161 189 200 201 249 295 308 314 329 335 339 343 348 354 359 448 475 479 494 762 773 783 793 796 802 806 816 820 832 837 870", "to_the_nearest_spectators_Å": ["Ni1–H(l) 2.40", "F12–H(l) 3.21", "F17–H(l) 3.63"], "structure_Å": "Ni1 0.00 0.00 3.88; F2 0.44 -1.00 6.76; P3 -0.72 -0.67 5.74; F4 -1.59 -1.97 5.94; F5 -1.53 0.31 6.68; F6 1.96 -2.29 2.74; P7 1.85 -0.92 3.52; F8 2.69 -1.32 4.80; F9 3.00 -0.14 2.77; F10 -4.53 -0.15 2.45; P11 -3.13 -0.53 3.12; F12 -3.39 -2.08 3.32; F13 -3.53 -0.05 4.59; F14 0.83 2.83 2.60; P15 -0.14 2.06 3.60; F16 0.14 2.95 4.87; F17 -1.49 2.74 3.13; H(l) -0.01 -0.13 1.49; H(l) -5.79 -3.10 1.45; H(l) -1.19 5.95 1.46"}}, "notes": ["In RPBE the reactant lies above the free molecule at this structure, so barriers and rates from that state mean little there."], "run_times": ["a search for a fragment's layers with the learned potential PET-MAD (157 atoms): 5,716 s on 16 vCPUs (Intel Xeon).", "anneals by molecular dynamics, and relaxations with a learned potential, and not DFT (124 atoms): 100 s on one shared H100.", "relaxations with a learned potential, and not DFT (124 atoms): 1 s on one shared H100.", "rev-vdW-DF2 relaxation of a slab in our DFT code, 4 runs (124 atoms): 77 to 171 s each on 16 vCPUs (AMD EPYC, Intel Xeon).", "rev-vdW-DF2 single point on a slab in our DFT code, with a search for lower electronic states, 4 runs (124 to 141 atoms): 52 to 1,008 s each on 16 vCPUs (AMD EPYC, Intel Xeon).", "a search for a fragment's poses with the learned potential PET-MAD (137 atoms): 1,362 s on 16 vCPUs (AMD EPYC).", "a search for a step's saddles with the learned potential PET-MAD, 3 runs (137 to 141 atoms): 3,210 to 4,872 s each on 16 vCPUs (AMD EPYC, Intel Xeon).", "a search for a fragment's poses among spectators with the learned potential PET-MAD (141 atoms): 1,033 s on 16 vCPUs (Intel Xeon).", "rev-vdW-DF2 search for a saddle and its ends in our DFT code, with the learned potential PET-MAD choosing the steps, 2 runs (141 atoms): 1,858 to 3,299 s each on 16 vCPUs (AMD EPYC, Intel Xeon).", "r²SCAN+rVV10 single point on a slab in our DFT code, with a search for lower electronic states, 2 runs (124 to 141 atoms): 314 to 344 s each on 16 vCPUs (AMD EPYC, Intel Xeon).", "optB88-vdW single point on a slab in our DFT code, with a search for lower electronic states, 2 runs (124 to 141 atoms): 134 to 155 s each on 16 vCPUs (AMD EPYC, Intel Xeon).", "RPBE single point on a slab in our DFT code, with a search for lower electronic states, 2 runs (124 to 141 atoms): 99 to 124 s each on 16 vCPUs (Intel Xeon).", "rev-vdW-DF2 force constants of an adsorbate by finite differences in our DFT code, 3 runs (141 atoms): 1,055 to 1,513 s each on 16 vCPUs (AMD EPYC, Intel Xeon)."]}